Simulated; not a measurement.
{"series": "A free film of a compound in the phase cubic (Fm-3m) with (100) faces, 5 layers of cations thick, at its crystal's own lattice, bare", "what_changes": "the compound", "about": "These values are gathered from the members' own records, and the series may have further members that aren't given here. A pair of members is compared in the methods that have both. The methods disagree on it if two put it in opposite orders, each by more than any stated margin, and it's otherwise too close to tell if one is within that margin. Signs are counted likewise. A percentage is null where the mean size is within the margin. Agreement between methods doesn't show that they're right.", "quantities": [{"quantity": "the mean surface energy of its two faces, in J/m²", "methods_and_checks": ["Single points, in VASP unless another code is named, on r²SCAN+rVV10 structures that the learned potential PET-MAD searched, at 0 K with static nuclei. One-shot HSE06 is HSE06's energy and levels on r²SCAN+rVV10's orbitals, without self-consistency. r²SCAN+rVV10's bare surface energies, as means over Wulff shapes, against 17 measured on oxides, nearly all by calorimetry on powders: 28% off on average (our mark is 25%), and 7 are too large in size; the changes between them are 79% off (mark 50%), and 37 of 49 go the right way. This missed our marks. The measurements disagree too: monoclinic ZrO2 has 3.45 J/m² by its heat of solution (Radha et al., 2009), and 1.93 by that of adsorbing water (Drazin and Castro, 2015). r²SCAN+rVV10's shifts of the outer atoms, against 18 from diffraction on TiO2, Al2O3, MgO and ZnO: 64% off on average (our mark is 40%), and 12 are too large in size; 16 of 18 have the right sign. This missed our marks. A search with twice the effort, from another seed, found a lower form, by over 0.02 J/m², in 0 of 40 bare films that keep their phase. The largest gain was 0.00 J/m², or 0% of their mean surface energy. The records give the forms so found, but a film with no such start may have missed as much."], "members": [{"member": "HfO2", "note": "It keeps its phase only while its symmetry is held.", "r²SCAN+rVV10": 2.194, "r²SCAN": 1.897, "PBEsol": 1.837, "LDA": 2.17, "one-shot HSE06": 1.77, "HSE06": 1.765}, {"member": "ZrO2", "note": "It keeps its phase only while its symmetry is held.", "r²SCAN+rVV10": 2.03, "r²SCAN": 1.755, "PBEsol": 1.727, "LDA": 2.069, "one-shot HSE06": 1.682, "HSE06": 1.686}], "agreement": {"margin": 0.02, "all methods": {"on_each_member's_sign": {"agree": 2, "disagree": 0}, "on_each_pair's_order": {"agree": 1, "disagree": 0}}, "r²SCAN against r²SCAN+rVV10": {"on_each_member's_sign": {"agree": 2, "disagree": 0}, "on_each_pair's_order": {"agree": 1, "disagree": 0}, "mean_difference": -0.286, "mean_absolute_difference_as_percent_of_the_mean_size": 13.5, "mean_absolute_difference_in_changes_between_members_as_percent_of_their_mean_size": 13.4}, "PBEsol against r²SCAN+rVV10": {"on_each_member's_sign": {"agree": 2, "disagree": 0}, "on_each_pair's_order": {"agree": 1, "disagree": 0}, "mean_difference": -0.33, "mean_absolute_difference_as_percent_of_the_mean_size": 15.6, "mean_absolute_difference_in_changes_between_members_as_percent_of_their_mean_size": 32.9}, "LDA against r²SCAN+rVV10": {"on_each_member's_sign": {"agree": 2, "disagree": 0}, "on_each_pair's_order": {"agree": 1, "disagree": 0}, "mean_difference": 0.0075, "mean_absolute_difference_as_percent_of_the_mean_size": 1.5, "mean_absolute_difference_in_changes_between_members_as_percent_of_their_mean_size": 38.4}, "one-shot HSE06 against r²SCAN+rVV10": {"on_each_member's_sign": {"agree": 2, "disagree": 0}, "on_each_pair's_order": {"agree": 1, "disagree": 0}, "mean_difference": -0.386, "mean_absolute_difference_as_percent_of_the_mean_size": 18.3, "mean_absolute_difference_in_changes_between_members_as_percent_of_their_mean_size": 46.3}, "HSE06 against r²SCAN+rVV10": {"on_each_member's_sign": {"agree": 2, "disagree": 0}, "on_each_pair's_order": {"agree": 1, "disagree": 0}, "mean_difference": -0.386, "mean_absolute_difference_as_percent_of_the_mean_size": 18.3, "mean_absolute_difference_in_changes_between_members_as_percent_of_their_mean_size": 51.8}}}, {"quantity": "the film's energy over the compound's usual crystal, in meV per cation", "methods_and_checks": ["Single points, in VASP unless another code is named, on r²SCAN+rVV10 structures that the learned potential PET-MAD searched, at 0 K with static nuclei. One-shot HSE06 is HSE06's energy and levels on r²SCAN+rVV10's orbitals, without self-consistency. r²SCAN+rVV10's bare surface energies, as means over Wulff shapes, against 17 measured on oxides, nearly all by calorimetry on powders: 28% off on average (our mark is 25%), and 7 are too large in size; the changes between them are 79% off (mark 50%), and 37 of 49 go the right way. This missed our marks. The measurements disagree too: monoclinic ZrO2 has 3.45 J/m² by its heat of solution (Radha et al., 2009), and 1.93 by that of adsorbing water (Drazin and Castro, 2015). r²SCAN+rVV10's shifts of the outer atoms, against 18 from diffraction on TiO2, Al2O3, MgO and ZnO: 64% off on average (our mark is 40%), and 12 are too large in size; 16 of 18 have the right sign. This missed our marks. A search with twice the effort, from another seed, found a lower form, by over 0.02 J/m², in 0 of 40 bare films that keep their phase. The largest gain was 0.00 J/m², or 0% of their mean surface energy. The records give the forms so found, but a film with no such start may have missed as much."], "members": [{"member": "HfO2", "note": "It keeps its phase only while its symmetry is held.", "r²SCAN+rVV10": 898.8, "r²SCAN": 834.7, "PBEsol": 785.8, "LDA": 853.9, "one-shot HSE06": 799.4, "HSE06": 796.8}, {"member": "ZrO2", "note": "It keeps its phase only while its symmetry is held.", "r²SCAN+rVV10": 791.9, "r²SCAN": 732.9, "PBEsol": 699.6, "LDA": 761.5, "one-shot HSE06": 716.1, "HSE06": 713.0}], "agreement": {"margin": 3.0, "all methods": {"on_each_member's_sign": {"agree": 2, "disagree": 0}, "on_each_pair's_order": {"agree": 1, "disagree": 0}}, "r²SCAN against r²SCAN+rVV10": {"on_each_member's_sign": {"agree": 2, "disagree": 0}, "on_each_pair's_order": {"agree": 1, "disagree": 0}, "mean_difference": -61.5, "mean_absolute_difference_as_percent_of_the_mean_size": 7.3, "mean_absolute_difference_in_changes_between_members_as_percent_of_their_mean_size": 4.8}, "PBEsol against r²SCAN+rVV10": {"on_each_member's_sign": {"agree": 2, "disagree": 0}, "on_each_pair's_order": {"agree": 1, "disagree": 0}, "mean_difference": -103.0, "mean_absolute_difference_as_percent_of_the_mean_size": 12.1, "mean_absolute_difference_in_changes_between_members_as_percent_of_their_mean_size": 19.4}, "LDA against r²SCAN+rVV10": {"on_each_member's_sign": {"agree": 2, "disagree": 0}, "on_each_pair's_order": {"agree": 1, "disagree": 0}, "mean_difference": -37.6, "mean_absolute_difference_as_percent_of_the_mean_size": 4.5, "mean_absolute_difference_in_changes_between_members_as_percent_of_their_mean_size": 13.6}, "one-shot HSE06 against r²SCAN+rVV10": {"on_each_member's_sign": {"agree": 2, "disagree": 0}, "on_each_pair's_order": {"agree": 1, "disagree": 0}, "mean_difference": -87.6, "mean_absolute_difference_as_percent_of_the_mean_size": 10.4, "mean_absolute_difference_in_changes_between_members_as_percent_of_their_mean_size": 22.1}, "HSE06 against r²SCAN+rVV10": {"on_each_member's_sign": {"agree": 2, "disagree": 0}, "on_each_pair's_order": {"agree": 1, "disagree": 0}, "mean_difference": -90.4, "mean_absolute_difference_as_percent_of_the_mean_size": 10.7, "mean_absolute_difference_in_changes_between_members_as_percent_of_their_mean_size": 21.6}}}, {"quantity": "the film's gap, in eV", "methods_and_checks": ["Single points, in VASP unless another code is named, on r²SCAN+rVV10 structures that the learned potential PET-MAD searched, at 0 K with static nuclei. One-shot HSE06 is HSE06's energy and levels on r²SCAN+rVV10's orbitals, without self-consistency. The crystals' ionisation energies in HSE06, one-shot or self-consistent, against 9 from photoemission on oxides and GaN: 7% off on average (our mark is 10%), and 3 are too large in size; the changes between them are 71% off (mark 50%), and 24 of 27 go the right way. This missed our marks. A search with twice the effort, from another seed, found a lower form, by over 0.02 J/m², in 0 of 40 bare films that keep their phase. The largest gain was 0.00 J/m², or 0% of their mean surface energy. The records give the forms so found, but a film with no such start may have missed as much. One-shot gaps are wider than self-consistent ones by 10% in TiO2, 32% in CeO2, and within 5% of them in our other compounds that had both."], "members": [{"member": "HfO2", "note": "It keeps its phase only while its symmetry is held.", "r²SCAN+rVV10": 3.81, "one-shot HSE06": 5.05, "HSE06": 4.98}, {"member": "ZrO2", "note": "It keeps its phase only while its symmetry is held.", "r²SCAN+rVV10": 3.5, "one-shot HSE06": 4.69, "HSE06": 4.62}], "agreement": {"margin": 0.05, "all methods": {"on_each_member's_sign": {"agree": 2, "disagree": 0}, "on_each_pair's_order": {"agree": 1, "disagree": 0}}, "one-shot HSE06 against r²SCAN+rVV10": {"on_each_member's_sign": {"agree": 2, "disagree": 0}, "on_each_pair's_order": {"agree": 1, "disagree": 0}, "mean_difference": 1.22, "mean_absolute_difference_as_percent_of_the_mean_size": 33.2, "mean_absolute_difference_in_changes_between_members_as_percent_of_their_mean_size": 16.1}, "HSE06 against r²SCAN+rVV10": {"on_each_member's_sign": {"agree": 2, "disagree": 0}, "on_each_pair's_order": {"agree": 1, "disagree": 0}, "mean_difference": 1.15, "mean_absolute_difference_as_percent_of_the_mean_size": 31.3, "mean_absolute_difference_in_changes_between_members_as_percent_of_their_mean_size": 16.1}}}, {"quantity": "the crystal's ionisation energy through the film's faces, as their mean, in eV", "methods_and_checks": ["Single points, in VASP unless another code is named, on r²SCAN+rVV10 structures that the learned potential PET-MAD searched, at 0 K with static nuclei. One-shot HSE06 is HSE06's energy and levels on r²SCAN+rVV10's orbitals, without self-consistency. The crystals' ionisation energies in HSE06, one-shot or self-consistent, against 9 from photoemission on oxides and GaN: 7% off on average (our mark is 10%), and 3 are too large in size; the changes between them are 71% off (mark 50%), and 24 of 27 go the right way. This missed our marks. A search with twice the effort, from another seed, found a lower form, by over 0.02 J/m², in 0 of 40 bare films that keep their phase. The largest gain was 0.00 J/m², or 0% of their mean surface energy. The records give the forms so found, but a film with no such start may have missed as much. One-shot gaps are wider than self-consistent ones by 10% in TiO2, 32% in CeO2, and within 5% of them in our other compounds that had both."], "members": [{"member": "HfO2", "note": "It keeps its phase only while its symmetry is held.", "r²SCAN+rVV10": 8.06, "one-shot HSE06": 8.76, "HSE06": 8.81}, {"member": "ZrO2", "note": "It keeps its phase only while its symmetry is held.", "r²SCAN+rVV10": 7.91, "one-shot HSE06": 8.61, "HSE06": 8.66}], "agreement": {"margin": 0.05, "all methods": {"on_each_member's_sign": {"agree": 2, "disagree": 0}, "on_each_pair's_order": {"agree": 1, "disagree": 0}}, "one-shot HSE06 against r²SCAN+rVV10": {"on_each_member's_sign": {"agree": 2, "disagree": 0}, "on_each_pair's_order": {"agree": 1, "disagree": 0}, "mean_difference": 0.7, "mean_absolute_difference_as_percent_of_the_mean_size": 8.8, "mean_absolute_difference_in_changes_between_members_as_percent_of_their_mean_size": 0.0}, "HSE06 against r²SCAN+rVV10": {"on_each_member's_sign": {"agree": 2, "disagree": 0}, "on_each_pair's_order": {"agree": 1, "disagree": 0}, "mean_difference": 0.75, "mean_absolute_difference_as_percent_of_the_mean_size": 9.4, "mean_absolute_difference_in_changes_between_members_as_percent_of_their_mean_size": 0.0}}}, {"quantity": "the mean surface stress, in N/m", "methods_and_checks": ["Single points, in VASP unless another code is named, on r²SCAN+rVV10 structures that the learned potential PET-MAD searched, at 0 K with static nuclei. One-shot HSE06 is HSE06's energy and levels on r²SCAN+rVV10's orbitals, without self-consistency. It hasn't been checked against measurements. A search with twice the effort, from another seed, found a lower form, by over 0.02 J/m², in 0 of 40 bare films that keep their phase. The largest gain was 0.00 J/m², or 0% of their mean surface energy. The records give the forms so found, but a film with no such start may have missed as much."], "members": [{"member": "HfO2", "note": "It keeps its phase only while its symmetry is held.", "r²SCAN+rVV10": 3.79}, {"member": "ZrO2", "note": "It keeps its phase only while its symmetry is held.", "r²SCAN+rVV10": 3.3}]}]}